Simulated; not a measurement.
{"formula": "CrRh5Cu2", "space_group": "I4/mmm", "property": "magnetic ground state among collinear orders", "method": {"name": "r²SCAN", "program": "dft", "known_error": "On metals of V to Ni other than oxides and halides in our tests, it told rightly whether a magnet has a net moment or is an antiferromagnet in 82 of 96, made strong magnets' net moments 14% too large on average, and gave moments to 13 of 22 that have no magnetic order. Its competing phases and elements may have used any of our builds. Put on one zero, their energies agreed within 0.13 meV per atom in nine of ten, but about one magnetic run in fifty ended in another state."}, "notes": ["The moments are spins alone, and a site's is that within a sphere whose radius is about 0.4 of its atom's shortest bond.", "A label such as Rh1 counts that element's sites, in the structure's order.", "The polarisation is averaged over about 0.1 eV.", "Moments that are too large can reverse the polarisation's sign, as they do in iron.", "r²SCAN puts the magnetic metals Cr, Fe and Co too low in energy beside many of their compounds, so one that has been made can seem unstable, most of all where that element is among its competing phases.", "In our tests r²SCAN made most magnetic metals' net moments too large, a few by over half. A weak moment can be several times too large, and even a large one may not be real."], "caution": "Some of these results are doubtful; see the notes after them.", "values": {"magnetic_order": "ferromagnetic", "kind_of_order_is_decided_in_this_method": true, "net_moment_μB_per_formula_unit": 1.22, "magnetisation_T": 0.14, "site_moments_μB": {"Cr": 2.53, "Rh1": -0.28, "Rh2": -0.28, "Cu": -0.05}, "spin_polarisation_at_fermi_level_percent": 36, "list_of_orders": [{"order": "parallel spins", "energy_meV_per_magnetic_atom": 0}, {"order": "spins opposed in none of the Cr–Cr pairs at 3.80 Å and half at 7.75 Å", "energy_meV_per_magnetic_atom": 23}, {"order": "spins opposed in all of the Cr–Cr pairs at 3.80 Å and half at 7.75 Å", "energy_meV_per_magnetic_atom": 34}, {"order": "spins opposed in none of the Cr–Cr pairs at 3.80 Å and all at 7.75 Å", "energy_meV_per_magnetic_atom": 37}]}, "structure": {"cell": {"a": 3.801, "c": 14.543}, "sites": [["Cr", "2a", 0, 0, 0], ["Rh", "2b", 0, 0, 0.5], ["Rh", "8g", 0, 0.5, 0.126], ["Cu", "4e", 0, 0, 0.2503]], "relaxed_in": "r²SCAN", "starting_structure": "a calculated one from the Alexandria database"}, "ground_state": {"method": "r²SCAN", "program": "dft", "energy_above_hull_meV_per_atom": 38}, "notes_on_the_results": {"notes": ["By their coarse meshes of k-points, the list's energies can be several meV off.", "The opposed moments on Rh are too small to count in the order's name, and over 0.5 μB they would make it ferrimagnetic.", "This is the lowest state found from six collinear starts. The list's distances and energies, per Cr, are from rougher runs with fewer k-points, on the structure relaxed from parallel spins. With the two compared states relaxed and with the full k-points, the best other state of short period (spins opposed in all of the pairs at 3.80 Å and half at 7.75 Å) lies 28 meV per Cr higher. An order that turns over less often, as with two layers up and two down, or unevenly, as with one spin in four, lies closer to parallel spins, at +23 meV per Cr in the rougher runs, but isn't counted as the best other state. The list leaves out further states, from +137 up."]}}